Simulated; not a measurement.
{"formula": "La2ZnMnO6", "space_group": "P2_1/c", "property": "lattice thermal conductivity", "of": {"temperature_K": 300}, "method": {"name": "the phonons' Boltzmann equation with three-phonon, four-phonon and isotope scattering but none by spins, and wave-like tunnelling between branches, on forces from r²SCAN+U", "program": "The DFT code, phono3py 4.13 and FourPhonon 1.3, with our own scripts for the force constants", "known_error": "In our test of r²SCAN near 300 K on 44 crystals that are bonded in three dimensions, it lay typically 13% above single crystals' measured values and 50% above polycrystals', and one in ten was off by a factor of 2. None of those was a metal or a magnet, or held hydrogen."}, "notes": ["The crystal is taken as perfectly ordered, and any mixing of its elements on one kind of site, as in a solid solution, would usually lower the conductivity, and greatly if their masses differ widely.", "The conductivity is a mean over directions, for the perfect lattice as it is at 0 K, whether or not that survives to this temperature.", "The force constants were fitted to the forces in 36 randomly displaced supercells, with Born charges found by perturbation theory with PBEsol+U, on the crystal as relaxed in that, with a U of 3.9 eV on Mn.", "The strongest bonds set the cubic forces' share, which says little of a loosely held atom.", "The carriers' medians are weighted by the heat that each mode carries, and that of the free path needn't be the product of the other two. These medians follow whichever modes still carry the heat, so more scattering can raise them.", "Branches are counted from the lowest at each wavevector.", "The phonons' mesh has 405 wavevectors, and a listed mode's share of the heat is that of all its equivalent wavevectors together. The modes nearest Γ also stand for the longer waves that the mesh misses, so their shares, and those of the lowest frequencies, depend on the mesh.", "Tunnelling between branches is in the conductivity, and is left out of the shares of the heat and of the medians.", "The heat capacity and the diffusivity too are the vibrations' alone.", "Wavevectors q are in the reciprocal axes of the conventional cell.", "The remaining notes are on the crystal's structure and ground state.", "In our tests on oxides, the gap in r²SCAN with a U missed measured ones by 0.5 eV on average, and was about as often too wide as too narrow.", "r²SCAN+U can choose the wrong magnetic order, or give one to a crystal that really has none."], "structure": {"cell": {"a": 5.529, "b": 5.511, "c": 9.534, "beta": 125.23}, "sites": [["La", "4e", 0.2557, 0.0271, 0.7499], ["Zn", "2a", 0, 0, 0], ["Mn", "2d", 0.5, 0, 0.5], ["O", "4e", 0.1892, 0.0113, 0.2607], ["O", "4e", 0.2712, 0.7121, 0.038], ["O", "4e", 0.3288, 0.2305, 0.0388]], "relaxed_in": "r²SCAN+U (U = 1.7 eV on Mn)", "starting_structure": "a guess, made by putting other elements into another crystal's structure, and relaxing or resizing it with learned potentials"}, "values": {"conductivity_W_per_m_K": 3.4, "conductivity_by_axis_W_per_m_K": {"a": 3.9, "b": 3.1, "c": 3.7}, "principal_conductivities_W_per_m_K": [3.1, 3.3, 4.0], "isotopically_pure_conductivity_W_per_m_K": 3.5, "conductivity_in_100_nm_grains_W_per_m_K": 2.5, "conductivity_by_axis_within_one_100_nm_grain_W_per_m_K": {"a": 2.7, "b": 2.4, "c": 2.6}, "frequency_below_which_heat_is_carried_in_100_nm_grains_cm-1": {"50%": 66, "90%": 269}, "percent_of_heat_by_the_lowest_three_branches_in_100_nm_grains": 61, "lattice_thermal_diffusivity_mm2_per_s": 1.2, "isochoric_heat_capacity_MJ_per_m3_K": 2.82, "heat_carriers": {"median_free_path_nm": 29, "median_speed_km_per_s": 2.9, "median_lifetime_ps": 8.7, "percent_of_heat_capacity_that_carries_half_the_heat": 0.45}, "frequency_below_which_heat_is_carried_cm-1": {"50%": 52, "90%": 214}, "percent_of_heat_by_frequency_cm-1": {"0 to 50": 36, "50 to 100": 42, "100 to 150": 5, "150 to 200": 6, "200 to 250": 4, "250 to 300": 1, "300 to 350": 1, "350 to 400": 1, "over 400": 4}, "percent_of_heat_by_branch": {"1": 24, "2": 27, "3": 21, "4": 1, "5": 4, "6": 2, "7 to 60": 21}, "modes_that_carry_the_most_heat": [{"branch": 3, "at": "q = (1/9, 0, −1/5)", "equivalent_wavevectors": 2, "frequency_cm-1": 51, "speed_km_per_s": 6.3, "lifetime_ps": 27, "percent_of_heat": 5.7}, {"branch": 3, "at": "q = (1/9, 0, 0)", "equivalent_wavevectors": 2, "frequency_cm-1": 52, "speed_km_per_s": 5.9, "lifetime_ps": 22, "percent_of_heat": 4.2}, {"branch": 3, "at": "q = (1/9, 1/9, −1/5)", "equivalent_wavevectors": 4, "frequency_cm-1": 61, "speed_km_per_s": 5.4, "lifetime_ps": 9.8, "percent_of_heat": 2.5}, {"branch": 2, "at": "q = (0, 1/9, 0)", "equivalent_wavevectors": 2, "frequency_cm-1": 23, "speed_km_per_s": 3.3, "lifetime_ps": 46, "percent_of_heat": 2.4}, {"branch": 1, "at": "q = (1/9, 1/9, −1/5)", "equivalent_wavevectors": 4, "frequency_cm-1": 33, "speed_km_per_s": 3.0, "lifetime_ps": 28, "percent_of_heat": 2.3}, {"branch": 2, "at": "q = (0, 0, 1/5)", "equivalent_wavevectors": 2, "frequency_cm-1": 31, "speed_km_per_s": 3.5, "lifetime_ps": 33, "percent_of_heat": 2.2}, {"branch": 1, "at": "q = (1/9, 0, 0)", "equivalent_wavevectors": 2, "frequency_cm-1": 26, "speed_km_per_s": 3.2, "lifetime_ps": 38, "percent_of_heat": 2.1}, {"branch": 3, "at": "q = (1/9, 1/9, 0)", "equivalent_wavevectors": 4, "frequency_cm-1": 63, "speed_km_per_s": 5.2, "lifetime_ps": 8.6, "percent_of_heat": 2.1}], "heat_capacity_weighted_anharmonic_linewidth_percent_of_frequency": 2.8, "cubic_forces_at_classical_thermal_displacements_percent_of_harmonic": 14, "four_phonon_percent_of_heat_carrying_phonons_scattering": 6, "tunnelling_percent_of_conductivity": 13}, "ground_state": {"method": "r²SCAN+U", "program": "dft", "energy_above_hull_meV_per_atom": 0, "magnetic_order": "antiferromagnetic"}, "notes_on_the_results": {"notes": ["The direction of the lowest principal value lies along b.", "The forces are those of the antiferromagnetic state that was calculated, at 0 K. Its spins then have less symmetry than the crystal, so the fit averages the force constants over their domains, and misses the harmonic forces by 0.4%. Heat that the spins carry is left out, and so is their scattering of phonons. That scattering would lower the lattice's part, above all where the spins are disordered. In our test at 300 K, MnF₂, MnO and MnTe, and NiO and Fe₂O₃ with a U, came out at 0.7 to 1.4 times their measured conductivities, but Cr₂O₃ at 3.4 times.", "The conductivity would be 6% higher without four-phonon scattering, and unchanged in the relaxation-time approximation.", "Our own correction for the longest sound waves, which phono3py's mesh samples poorly, gives 16% of the conductivity.", "The grains' walls are taken to scatter every phonon. The conductivity in grains includes 0.46 W/(m K) of tunnelling, which was calculated again with the walls' scattering added to the modes' widths. The values by axis within one grain include tunnelling.", "Tunnelling isn't calculated again for the mean values without four-phonon scattering and with one isotope of each element, but is held at 0.46 W/(m K).", "By the fitted force constants, the lowest optical mode at Γ is 74 cm⁻¹, moving the atoms mostly along b, with 81% of its kinetic energy on La and 19% on O; and the lowest mode of the waves that double the cell, at q = (0, 0, 1/2), is 58 cm⁻¹, moving the atoms mostly along b, with 73% of its kinetic energy on La and 16% on O. A mode can be low because its atoms are heavy, so these shares needn't show which atom is held most loosely.", "A separate calculation of its harmonic spectrum, by frozen waves, found no imaginary mode at its own wavevectors."]}, "run_times": {"this_property": ["Drawing of randomly displaced supercells: 3 s on 4 vCPUs (AMD EPYC).", "r²SCAN+U single point, 40 runs (spin-polarised): from 23 s (120 atoms, 3 k-points) to 2.9 min (200 atoms, 6 k-points) on 16 vCPUs, summing to 43 min.", "PBEsol+U single point (40 atoms, 16 k-points, spin-polarised): 36 s on 4 vCPUs (AMD EPYC).", "PBEsol+U single point (40 atoms, 80 k-points, spin-polarised): 40 s on 16 vCPUs (AMD EPYC).", "PBEsol+U relaxation (40 atoms, 16 k-points, spin-polarised, 5 steps): 20 s on 16 vCPUs (AMD EPYC).", "PBEsol+U single point with band energies, 3 runs (40 atoms, 80 k-points, spin-polarised): from 75 s (bands at 34 k-points) to 96 s (bands at 20 k-points) on 16 vCPUs (AMD EPYC), summing to 4.4 min.", "PBEsol+U DFPT permittivity and Born charges with their ground state (40 atoms, 36 k-points, further k-points of its own for the field's response, spin-polarised): 2.5 min on 16 vCPUs (AMD EPYC).", "phono3py and FourPhonon, phonon Boltzmann transport with three-phonon scattering and randomly sampled four-phonon processes, after a fit of force constants to given forces (20 atoms, 405 three-phonon q-points): 5.8 min on 16 vCPUs (Intel Xeon).", "Together these used 15 vCPU-hours."]}}